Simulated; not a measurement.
{"formula": "Ce2HCl3", "space_group": "C2/m", "property": "band gap", "method": {"name": "HSE06, without phonons or spin–orbit coupling", "program": "dft", "known_error": "In our tests HSE06 left no gap in two magnets that are measured to have one of about 1 eV or more."}, "notes": ["The calculation keeps the crystal's symmetry, so it could miss a gap that needs orbitals or charges to order, or atoms to pair.", "The remaining notes are on the crystal's structure and ground state.", "r²SCAN+U can choose the wrong magnetic order, or give one to a crystal that really has none."], "caution": "Some of these results are doubtful; see the notes after them.", "structure": {"cell": {"a": 16.087, "b": 4.133, "c": 10.536, "beta": 117.81}, "sites": [["Ce", "4i", 0.1017, 0, 0.4584], ["Ce", "4i", 0.3618, 0, 0.2055], ["H", "4i", 0.0684, 0, 0.6562], ["Cl", "4i", 0.1583, 0, 0.0009], ["Cl", "4i", 0.2639, 0, 0.3764], ["Cl", "4i", 0.4499, 0, 0.7567]], "relaxed_in": "r²SCAN+U (U = 1 eV on Ce)", "starting_structure": "a calculated one from the Alexandria database"}, "values": {"band_gap_eV": 0.0, "sizes_of_the_largest_moments_within_atomic_spheres_μB": {"Ce": 1.09}}, "ground_state": {"method": "r²SCAN+U", "program": "dft", "energy_above_hull_meV_per_atom": 0, "band_gap_eV": 0.14, "magnetic_order": "antiferromagnetic", "kind_of_order_is_decided_in_this_method": false}, "notes_on_the_results": {"notes": ["The bands touch, cross or nearly do, so any gap is under 0.05 eV.", "The band edges aren't followed once the gap has closed, so how far the bands overlap or have crossed is unknown.", "HSE06's state is the lower of two that were found with the d or f orbitals filled differently, by 3 meV per atom.", "The remaining notes are on the crystal's structure and ground state.", "The lowest calculated mixture of competing phases rests on the fitted energy of Ce, with which that metal's compounds are usually off by 0.1 eV for each of its atoms, and seldom by over 0.3. Alloys and other metal-rich compounds of Ce are left out in r²SCAN+U, and one of them might lower the mixture.", "The magnetic order is undecided, since the lowest states are too close to rank with confidence."]}, "run_times": {"this_property": ["HSE06 single point with band energies (24 atoms, 12 k-points, bands at 4 k-points, spin-polarised): 3.1 h on 16 vCPUs (Intel Xeon).", "HSE06 single point with band energies (24 atoms, 12 k-points, bands at 4 k-points, spin-polarised): 30 min on 32 vCPUs (Intel Xeon).", "PBEsol+U single point, 2 runs (24 atoms, 12 k-points, spin-polarised): 2.7 to 9.7 min each on 4 vCPUs (Intel Xeon).", "PBEsol+U search for the lowest filling of the orbitals (24 atoms, 12 k-points, spin-polarised, light settings): 5.9 min on 4 vCPUs (Intel Xeon).", "Together these used 66 vCPU-hours."]}}